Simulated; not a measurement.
{"what": "Decomposition of CH3NNH in the gas", "formula": "CH4N2", "about": "The first step by which one uncharged molecule falls into two, in the gas, which competes with atomic layer deposition. Routes of several steps, chains of radicals, reactions between molecules and those on surfaces weren't searched, and any of them can be far faster. The molecule is a precursor, a co-reactant or a possible by-product of a cycle that deposits a conductor, and may never have been made. Formulas show which atoms are joined, and no multiple bonds.", "method": {"program": "The DFT code, in Gaussian basis sets, with all electrons and scalar relativity (X2C), but for the values that are marked as in plane waves.", "search": "The learned potential OrbMol-v2 searched each species' shapes, conformers and spins. It also ranked the breaking of every bond outside a ring, and the usual eliminations, in which an atom or group moves through a ring of up to six to another that then leaves. It sought the saddles of up to six with low products. DFT followed the loss of each ligand from a metal, and what the potential found likeliest of the rest. Retro-ene steps, those that break two bonds of a ring, and most within one alkyl group weren't searched.", "structures": "The lowest few forms of each low spin, and the saddles, were relaxed in PBE0-D3(BJ), which also gave the harmonic vibrations. That used x2c-TZVPPall on C and H, and the energies' basis on other atoms.", "energies": "Single points on those structures, each with a search for lower electronic states, in x2c-TZVPPall (quadruple zeta from K on) with added diffuse functions, and with no counterpoise correction. Open shells are unrestricted, and so is a singlet where that lowers it. Each species has the spin that is lowest in ωB97M-V, which is the main method, and a saddle has the molecule's. ωB97M(2) is a double hybrid, which can fail badly for a partly filled d shell.", "CCSD(T)": "On restricted Hartree–Fock orbitals, in x2c-TZVPPall, plus MP2's change on going to x2c-QZVPPall with added diffuse functions. Hf to Hg instead have cc-pwCVTZ-PP and cc-pwCVQZ-PP, with core potentials. The valence is correlated, with any shells just under it. It isn't extrapolated to a complete basis.", "plane_waves": "Four functionals that are used on metals' surfaces are shown for comparison, and enter no rate. They are PAW single points on the same structures and spins, with 10 Å or more between periodic images, and cutoffs centred on 510 or 570 eV. RPBE has no dispersion, and optB88-vdW is close kin to rev-vdW-DF2, so their agreement shows little.", "thermal_terms": "An ideal gas of rigid rotors with unscaled harmonic vibrations, in one conformer. The entropy of modes under about 100 cm⁻¹ is damped by Grimme's formula. All the methods share these terms, and the spin–orbit shift.", "charges_and_bond_orders": "Intrinsic charges come from the DFT code's own form of intrinsic atomic orbitals, and bond orders are Wiberg–Mayer indices in similar orbitals.", "rates": "A channel with a saddle has transition-state theory's rate, with no tunnelling. One without is a rough ceiling, as no path was calculated: the equilibrium constant, times the rate at which its products would rejoin at every collision of hard spheres 5 Å across. That ceiling and kT/h cap every channel. A barrier to rejoining, a change of spin or the need to line up can make the real rate lower by powers of ten. Each is then slowed to 100 Pa of N2 by Lindemann and Hinshelwood's formula, with strong collisions and harmonic states. They're forward rates alone, and an error of 10 kJ/mol changes one 8-fold at 300 °C. The shared entropies' error can be tenfold too, and isn't in the spread."}, "check_against_measurements": "On 36 measured main-group bond enthalpies (nearly all to H, halogens or alkyls, and none of them to Ga or In), ωB97M-V is off by a mean of 10 kJ/mol (3.1%), and passes the marks that were set beforehand. Against 5 measured rates of silanes' and aluminium alkyls' eliminations at high pressure, the rates were off by a mean factor of 18.1 in ωB97M-V, 19.8 in PBE0-D3(BJ) and 86.0 in r²SCAN-D4. As free-energy barriers, in ωB97M-V, 8 differences between them of over 0.2 eV (0.68 on average) were 29% off, and 100% had the right sign. So ωB97M-V missed our pass mark (tenfold, with differences under 50% off and 85% right in sign). No transition metal's rate was checked, nor the slowing at low pressure.", "searched": {"starts_of_the_molecule": 32, "channels_ranked_by_the_learned_potential": 4, "saddles_sought": 0, "saddles_that_it_found": 0}, "channels": [{"reaction": "CH3NNH → CH3 + NHN", "how": "a covalent bond breaks", "products_less_the_molecule": {"enthalpy_at_298_K_kJ_per_mol": {"ωB97M-V": 218.4, "PBE0-D3(BJ)": 211.6, "r²SCAN-D4": 187.9, "ωB97M(2)": 219.1, "CCSD(T)": 215.1}, "agreement": "They agree on its sign, and span 31 kJ/mol, or 14% of ωB97M-V's.", "the_same_in_plane_waves": {"rev-vdW-DF2": 217.2, "r²SCAN+rVV10": 190.4, "optB88-vdW": 208.3, "RPBE": 186.7}, "PBE0-D3(BJ)_entropy_at_298_K_and_1_bar_J_per_mol_K": 161}, "ceiling_on_the_forward_rate_at_300_°C": {"log10_per_s_in_100_Pa_of_N2": {"ωB97M-V": -5.7, "PBE0-D3(BJ)": -5.2, "r²SCAN-D4": -3.5, "ωB97M(2)": -5.7, "CCSD(T)": -5.5}, "in_ωB97M-V": {"at_high_pressure": {"log10_per_s": -1.3, "Arrhenius_energy_kJ_per_mol": 219, "log10_of_the_prefactor_per_s": 18.7}, "log10_of_the_share_of_10_Pa_of_this_reactant_that_this_step_alone_would_split_at_equilibrium": -3.7}}}, {"reaction": "CH3NNH → CH3NN + H", "how": "a covalent bond breaks", "products_less_the_molecule": {"enthalpy_at_298_K_kJ_per_mol": {"ωB97M-V": 273.0, "PBE0-D3(BJ)": 261.4, "r²SCAN-D4": 255.7, "ωB97M(2)": 270.8, "CCSD(T)": 274.2}, "agreement": "They agree on its sign, and span 18 kJ/mol, or 7% of ωB97M-V's.", "the_same_in_plane_waves": {"rev-vdW-DF2": 271.0, "r²SCAN+rVV10": 256.1, "optB88-vdW": 265.7, "RPBE": 248.0}, "PBE0-D3(BJ)_entropy_at_298_K_and_1_bar_J_per_mol_K": 122}, "ceiling_on_the_forward_rate_at_300_°C": {"log10_per_s_in_100_Pa_of_N2": {"ωB97M-V": -9.9, "PBE0-D3(BJ)": -9.0, "r²SCAN-D4": -8.6, "ωB97M(2)": -9.7, "CCSD(T)": -10.0}, "in_ωB97M-V": {"at_high_pressure": {"log10_per_s": -7.8, "Arrhenius_energy_kJ_per_mol": 275, "log10_of_the_prefactor_per_s": 17.3}, "log10_of_the_share_of_10_Pa_of_this_reactant_that_this_step_alone_would_split_at_equilibrium": -7.2}}}], "these_channels_together": {"conditions": "10 Pa of the vapour in 100 Pa of N2. In ωB97M-V at 300 °C the fastest is CH3NNH → CH3 + NHN, which has only a ceiling. It's for single molecules, with no oligomer counted.", "fastest_of_them_at_300_°C": "the same in every method", "log10_of_the_ceiling_on_the_forward_rate_per_s": {"100 °C": {"ωB97M-V": -15.7, "PBE0-D3(BJ)": -14.9, "r²SCAN-D4": -12.0, "ωB97M(2)": -15.8, "CCSD(T)": -15.4}, "200 °C": {"ωB97M-V": -9.6, "PBE0-D3(BJ)": -9.0, "r²SCAN-D4": -6.8, "ωB97M(2)": -9.7, "CCSD(T)": -9.3}, "300 °C": {"ωB97M-V": -5.7, "PBE0-D3(BJ)": -5.2, "r²SCAN-D4": -3.5, "ωB97M(2)": -5.7, "CCSD(T)": -5.5}, "400 °C": {"ωB97M-V": -3.0, "PBE0-D3(BJ)": -2.6, "r²SCAN-D4": -1.2, "ωB97M(2)": -3.0, "CCSD(T)": -2.8}}, "spread_across_methods_in_powers_of_ten": {"100 °C": 3.8, "200 °C": 2.8, "300 °C": 2.3, "400 °C": 1.8}, "°C_at_which_the_ceiling_on_the_forward_rate_reaches_0.01_per_s": {"ωB97M-V": 445, "PBE0-D3(BJ)": 430, "r²SCAN-D4": 360, "ωB97M(2)": 450, "CCSD(T)": 440}, "°C_at_which_CH3NNH → CH3 + NHN_alone_would_split_1%_of_10_Pa_of_its_reactant_at_equilibrium": {"ωB97M-V": 415, "PBE0-D3(BJ)": 395, "r²SCAN-D4": 320, "ωB97M(2)": 415, "CCSD(T)": 405}}, "species": [{"species": "CH3NNH", "spin_in_ωB97M-V": "singlet", "in_PBE0-D3(BJ)": {"bond_lengths_Å": {"C–H": [1.09], "C–N": [1.45], "N–N": [1.23], "N–H": [1.03]}, "dipole_moment_D": 0.59, "highest_filled_level_eV": -6.8, "orbital_gap_eV": 5.62, "zero_point_energy_kJ_per_mol": 149.8, "entropy_at_298_K_J_per_mol_K": 258, "atoms_Å": "C 0.000 0.000 0.000; H 1.055 0.280 -0.030; H -0.077 -0.887 0.632; H -0.379 -0.202 -1.004; N -0.725 1.073 0.652; N -1.620 1.545 -0.045; H -2.066 2.290 0.507"}}, {"species": "CH3", "spin_in_ωB97M-V": "doublet", "in_PBE0-D3(BJ)": {"bond_lengths_Å": {"C–H": [1.08]}, "atoms_Å": "C 0.000 0.000 0.000; H 0.208 0.568 0.894; H -0.318 -1.029 0.076; H 0.110 0.460 -0.970"}}, {"species": "NHN", "spin_in_ωB97M-V": "doublet", "in_PBE0-D3(BJ)": {"bond_lengths_Å": {"N–N": [1.17], "N–H": [1.05]}, "atoms_Å": "N 0.000 0.000 0.000; N 0.298 -0.768 -0.824; H 0.033 -1.776 -0.666"}}, {"species": "CH3NN", "spin_in_ωB97M-V": "doublet", "in_PBE0-D3(BJ)": {"bond_lengths_Å": {"C–H": [1.09], "C–N": [1.49], "N–N": [1.16]}, "atoms_Å": "C 0.000 0.000 0.000; H 0.876 0.643 0.061; H -0.065 -0.591 0.912; H 0.038 -0.638 -0.883; N -1.195 0.887 -0.035; N -1.968 0.879 -0.905"}}, {"species": "H", "spin_in_ωB97M-V": "doublet"}], "relaxed_again_in_plane_waves": {"method": "From the same search, relaxed in rev-vdW-DF2 with the spin held, and with vibrations by finite differences. Its entropy is harmonic, at 1 bar, with softer modes raised to 50 cm⁻¹.", "species": [{"species": "CH3NNH", "in_rev-vdW-DF2": {"spin": "singlet", "entropy_at_298_K_J_per_mol_K": 259, "wavenumbers_cm⁻¹_(imaginary_as_negative)": "195 547 831 904 1104 1130 1350 1414 1416 1444 1581 2927 3012 3020 3139"}}]}, "run_times": ["search over shapes, conformers and spins, with the learned potential OrbMol-v2, 4 runs (3 to 7 atoms): 8 to 29 s each on 4 vCPUs (AMD EPYC).", "rev-vdW-DF2 relaxations and vibrations in plane waves, in the DFT code (7 atoms): 2,473 s on 8 vCPUs (Intel Xeon).", "single points in four functionals in plane waves, in the DFT code, 6 runs (1 to 7 atoms): 67 to 465 s each on 8 vCPUs (AMD EPYC, Intel Xeon).", "PBE0-D3(BJ) relaxations and vibrations, in the DFT code, 5 runs (1 to 7 atoms): 3 to 135 s each on 4 vCPUs (AMD EPYC, Intel Xeon).", "single points in four functionals, with PBE0's charges and bond orders, in the DFT code, 5 runs (1 to 7 atoms): 4 to 90 s each on 4 vCPUs (AMD EPYC, Intel Xeon).", "survey of the ways to fall apart, with the learned potential OrbMol-v2 (7 atoms): 19 s on 4 vCPUs (AMD EPYC).", "CCSD(T) in a triple-zeta basis, and MP2 in a quadruple-zeta one, in the DFT code, 5 runs (1 to 7 atoms): 2 to 55 s each on 4 vCPUs (AMD EPYC, Intel Xeon)."]}